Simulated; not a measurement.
{"formula": "GeNbSe4", "space_group": "P2_1", "property": "effective masses", "method": {"name": "r²SCAN+rVV10 without spin–orbit coupling or phonons, as the bare bands' conductivity masses, averaged over each edge's carriers at 300 K", "program": "The DFT code and BoltzTraP2 26.3.1"}, "notes": ["The layers lie in the ab plane.", "A carrier's mass is the harmonic mean over directions.", "The distance to the next band is the least at one k-point, among the states within 0.1 eV of the edge.", "Coordinates of k are in the reciprocal axes of the conventional cell."], "caution": "Some of these results are doubtful; see the notes after them.", "values": {"electron_mass_mₑ": 0.56, "electron_masses_by_direction_mₑ": {"along a": 0.37, "along b": 0.43, "normal to the ab plane": 3.2}, "electron_mass_within_layers_mₑ": 0.4, "electron_density_of_states_mass_mₑ": 0.77, "effective_density_of_conduction_states_at_300_K_per_cm3": 1.7e+19, "conduction_bottom_at": "Γ", "distance_to_the_next_conduction_band_eV": 0.06, "hole_mass_mₑ": 4.7, "hole_masses_by_direction_mₑ": {"at 3° from [10−1]": 3.9, "at 9° from [101]": 5.2, "along b": 5.5}, "hole_mass_within_layers_mₑ": 4.9, "hole_density_of_states_mass_mₑ": 9.8, "effective_density_of_valence_states_at_300_K_per_cm3": 7.7e+20, "valence_top_at": "near k = (0.24, 0.41, −0.55)", "distance_to_the_next_valence_band_eV": 0.0}, "structure": {"cell": {"a": 7.122, "b": 10.252, "c": 7.868, "beta": 103.15}, "sites": [["Ge", "2a", 0.1286, 0, 0.041], ["Ge", "2a", 0.3553, 0.4917, 0.9517], ["Nb", "2a", 0.0475, 0.1966, 0.8079], ["Nb", "2a", 0.393, 0.6954, 0.187], ["Se", "2a", 0.0505, 0.4627, 0.736], ["Se", "2a", 0.1065, 0.7734, 0.9352], ["Se", "2a", 0.2068, 0.5151, 0.3224], ["Se", "2a", 0.2466, 0.7108, 0.4709], ["Se", "2a", 0.2674, 0.2223, 0.5664], ["Se", "2a", 0.3022, 0.0242, 0.7057], ["Se", "2a", 0.3838, 0.2637, 0.039], ["Se", "2a", 0.4311, 0.9653, 0.2499]], "relaxed_in": "r²SCAN+rVV10", "starting_structure": "a calculated one from the Alexandria database"}, "ground_state": {"method": "r²SCAN+rVV10", "program": "dft", "energy_above_hull_meV_per_atom": 54, "magnetic_order": "none"}, "notes_on_the_results": {"notes": ["The remaining notes are on the crystal's structure and ground state.", "The crystal's relaxation began in space group Cmc2_1 with 12 atoms in the primitive cell, and didn't keep that symmetry.", "At its size, the gap in r²SCAN+rVV10 is typically 20 to 40% too narrow, by our tests, and can be under half the real one."], "on_the_method": {"known_error": "We have no test on bands as narrow as its holes', whose masses depend strongly on the functional, and whose real carriers often hop as small polarons, while in our tests the electrons' masses of 12 semiconductors were 8% off HSE06's."}}, "run_times": {"this_property": ["r²SCAN+rVV10 single point with band energies, 3 runs (24 atoms, 40 k-points): from 2.0 min (bands at 1 k-point) to 12 min (bands at 83 k-points) on 4 vCPUs (Intel Xeon), summing to 19 min.", "r²SCAN+rVV10 single point with band energies, 4 runs (24 atoms, 40 k-points): from 4.6 min (bands at 254 k-points) to 16 min (bands at 320 k-points) on 16 vCPUs (Intel Xeon), summing to 36 min.", "BoltzTraP2, band interpolation and Boltzmann transport (24 atoms, 6 bands, 592 irreducible k-points): 48 s on 4 vCPUs (AMD EPYC).", "Together these used 11 vCPU-hours."]}}